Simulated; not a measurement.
{"formula": "Y4PdAu3", "space_group": "Pmm2", "property": "surface energy and work function", "of": {"face": "(0 1 1)", "terminations": ["half a plane of Au, with Au at 0.73 Å and Y at 0.94 Å beneath it as cut", "half a plane of Au, with Y at 0.25 Å beneath it as cut"]}, "method": {"name": "r²SCAN on a slab", "program": "dft", "known_error": "In our r²SCAN tests, work functions were 0.2 eV too low on average and up to 0.7 (37 faces of 16 crystals), and five elements' mean surface energies within 21% of measurement; compounds' are untested."}, "notes": ["The surface stress is rough: in our test on one face of a metal, it went from 0.8 to 1.9 N/m with the mesh and the thickness.", "The cut leaves half of one plane on each side, and a face that ends in a whole plane can have very different values.", "The cut breaks 21.6 Y–Au (2.98 to 3.13 Å), 4.5 Y–Pd (3.03 Å), 2.3 Au–Au (3.00 Å) and 2.3 Pd–Au (2.95 Å) bonds per nm², for the two new faces together.", "The slab's two sides differ, so its energy and stress are their means, and any pair of numbers is in the order of the terminations.", "The slab is bare and stoichiometric. A learned potential (PET-OMat) chose its cut and starting positions, from which r²SCAN relaxed it, with its middle held. A reconstruction may have been missed, and no other thickness was tried.", "The values leave out spin–orbit coupling."], "structure": {"cell": {"a": 3.755, "b": 4.638, "c": 10.779}, "sites": [["Y", "1a", 0, 0, 0], ["Y", "1b", 0, 0.5, 0.2829], ["Y", "1c", 0.5, 0, 0.5106], ["Y", "1d", 0.5, 0.5, 0.7796], ["Pd", "1a", 0, 0, 0.729], ["Au", "1b", 0, 0.5, 0.5595], ["Au", "1c", 0.5, 0, 0.2318], ["Au", "1d", 0.5, 0.5, 0.0554]], "relaxed_in": "r²SCAN", "starting_structure": "a calculated one from the Alexandria database", "slab": {"atoms": 48, "thickness_A": 12.8, "surface_cell": {"a": 3.76, "b": 23.47, "gamma": 90.0}}}, "values": {"mean_surface_energy_J_per_m2": 1.4, "work_function_eV": [3.57, 3.21], "mean_tensile_surface_stress_averaged_over_directions_N_per_m": 0.3, "outer_atoms_move_out_from_slab_middle_A": [{"Au": -0.09}, {"Au": -0.22}]}, "ground_state": {"method": "r²SCAN", "program": "dft", "energy_above_hull_meV_per_atom": 0, "magnetic_order": "none"}, "notes_on_the_results": {"notes": ["Another cut of this face gives 1.38 J/m², as the mean of its two sides."]}, "run_times": {"this_property": ["The learned potential PET-OMat, first guess at the structure, which DFT may not use (8 atoms): 8 s on 4 vCPUs (AMD EPYC).", "The learned potential PET-OMat, screening and relaxations of candidate slabs, 3 runs (at most 112 atoms): from 22 s (1 face) to 2.8 min (13 faces) on 16 vCPUs (AMD EPYC), summing to 4.1 min.", "r²SCAN relaxation in a fixed cell, 5 runs (cell with vacuum): from 15 s (8 atoms, 80 k-points, 4 steps) to 3.8 min (48 atoms, 20 k-points, 4 steps) on 16 vCPUs (Intel Xeon), summing to 7.6 min.", "r²SCAN single point, 2 runs (8 atoms, 180 k-points, cell with vacuum): 78 to 89 s each on 4 vCPUs (Intel Xeon).", "r²SCAN single point, 7 runs: from 19 s (8 atoms, 1,260 k-points) to 5.7 min (48 atoms, 45 k-points, cell with vacuum) on 16 vCPUs (Intel Xeon), summing to 14 min.", "Together these used 6.9 vCPU-hours.", "These runs were for 5 cuts of its faces together."]}}